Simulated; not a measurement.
{"formula": "MgO", "crystal": "MgO", "space_group": "Fm-3m", "property": "how much a point defect lowers the lattice thermal conductivity", "of": {"defect": "P on O's site", "site": "4b (0.5, 0.5, 0.5)", "charge": 0, "unpaired_electrons": 1, "guest's_distance_from_that_site_in_r²SCAN_Å": 0.0, "masses_amu": {"P": 31.0, "O": 16.0}, "1e20_per_cm3_as_percent_of_the_atoms": 0.092}, "series": ["Defects on O's site in MgO, at a charge of 0, as scatterers of heat", "P on O's site in MgO, at each charge, as a scatterer of heat", "P on O's site in different crystals, at a charge of 0, as a scatterer of heat"], "method": {"programs": "VASP 6.6.1 for the forces, phono3py 4.13 for three-phonon scattering and the Boltzmann equation, FourPhonon 1.3 for four-phonon scattering, and our own scripts for the sum over the three lowest branches, isotope scattering (by Tamura's formula), relaxations, force constants and T-matrix", "steps": ["The defect's spin and starting structure were taken from a separate search of ours in VASP, among several structures. By that search's energies in r²SCAN, set against HSE06's band edges, this is its stable charge for Fermi levels from 2.32 to 3.34 eV above the valence-band top, in a gap of 6.54 eV.", "It was relaxed in r²SCAN in supercells of 64 and 216 sites, and from r²SCAN's structure in HSE06 and in PBEsol in 64, each at that method's own lattice constants, with its spin held. Since one k-point can distort a defect in the small supercell, r²SCAN relaxed it there with 4 symmetric ones, and the force that one alone then leaves was taken out of the other two methods' relaxations. Its distances and stretching constants are given for the large supercell in r²SCAN, and for the small one in the other two. ", "In each of those, force constants were calculated for the guest and its first neighbours, and for any far-moved or spin-bearing atoms and their neighbours, by moves of ±0.02 Å, with symmetry used for equivalent atoms. In r²SCAN's small supercell that was done for the nearest 19 atoms, out to about the second neighbours, and every method takes the outer ones' part from there. HSE06 and PBEsol take the change from the small supercell to the large one from r²SCAN. Further out, to about 8 Å, the change in the force constants comes from the defect's strain and the pure crystal's third-order constants.", "Each phonon's rate of scattering is the T-matrix's, which holds to all orders for one defect in an endless crystal (after Mingo and others, 2010). It's averaged over the defect's orientations, multiplied by the concentration, and added to the phonon's other rates. A rate that is given for a frequency is a weighted mean over the phonons within about 12% of it, each scaled to it as the fourth power (or within about 20% and as the square, for the pure crystal's). So near a sharp resonance it can be far from the rate at that very frequency. Mass and bonds interfere, so their separate parts don't add up to the whole. A resonance here is a frequency at which one scattering channel's phase shift rises through an odd multiple of π/2, where that channel scatters as strongly as it can. It may be sharp or very broad, and is counted only if the shift goes on by at least 0.1π before it falls back. The shifts are found with the crystal's spectrum smoothed over about 0.2% of its highest frequency, so a resonance that needs a sharper feature of that spectrum, such as a flat band's edge, isn't counted. In 200 tests on coarser grids of frequencies and wavevectors, 96% gave the same result within 3%. In the others the lowest resonance moved by up to 60%, or was found on only one grid.", "The pure crystal was relaxed in each method, at 0 K and with no thermal expansion. HSE06's was relaxed in r²SCAN with the hybrid's change in the forces and stress added, as found in a supercell of 64 atoms.", "Its harmonic force constants come from moving each atom by ±0.02 Å, in r²SCAN in a supercell of 216 atoms. HSE06's and PBEsol's are those, plus the method's own difference from r²SCAN in 64 atoms. Each supercell has one k-point, away from Γ, and a cutoff of 420 eV. The dipoles' long-range part has VASP's Born charges in PBEsol, and the electronic permittivity in r²SCAN from our DFT code. It's multiplied by 1.01 in HSE06 and 0.92 in PBEsol, as fitted to their distant force constants.", "Its third- and fourth-order constants were fitted to the forces in small, randomly shaken supercells, in r²SCAN and in PBEsol. HSE06 has no fit of its own. It takes r²SCAN's, with the third order multiplied by 0.98, the ratio of the two methods' cubic forces in one shaken supercell.", "The conductivity is the lattice's alone, with three-phonon, four-phonon and natural isotope scattering, and is a mean over directions unless one is named. Relaxation times were summed over a mesh of 29,791 wavevectors, except in the three lowest branches, which our own script summed over 6,000 distinct ones that crowd towards Γ. There the three- and four-phonon rates are interpolated, with the three-phonon ones near Γ calculated on meshes two and four times as fine. For longer waves than were calculated, both are taken to fall as the square of the frequency. What the full solution of the Boltzmann equation adds to the relaxation times' result was taken from a mesh of 9,261 wavevectors, and the tunnelling between branches was added."], "known_error": "This method missed our pass mark against measurements at 300 K. For 11 impurities that give few free carriers, r²SCAN's added thermal resistivity is typically off by a factor of 1.6, either way, where the mark was 1.5. The worst three are off by 2.5 to 3, and the conductivity itself typically by 22%. Of 21 pairs of their samples that differ clearly, 15 are in the right order. A twelfth impurity gave no result. No oxide is in that check. The change in the force constants is cut off beyond the nearest atoms, in every method alike. Against r²SCAN's own forces for a frozen sound wave, on ten dopants, that put the bonds' part of the scattering off by about 10% in the middle of the acoustic band, and by a typical factor of 1.5 (2.7 at worst) at the lowest frequencies tested, either way. Against published calculations of 12 defects, r²SCAN's added resistivity is within 40% for nine. For three shallow dopants it's about two to four times smaller than theirs, which we haven't explained."}, "results": {"r²SCAN": {"mean_conductivity_at_300_K_W_per_m_K": {"pure": 50.4, "1e17 per cm³": 50.3, "1e18 per cm³": 49.9, "1e19 per cm³": 46.2, "1e20 per cm³": 30.8, "1e21 per cm³": 11.7}, "defects_per_cm3_that_lower_it_by": {"a tenth": 1.3e+19, "half": 1.8e+20}, "with_1e20_defects_per_cm3": {"fall_at_300_K_percent": 39, "added_thermal_resistivity_at_300_K_m_K_per_kW": 13, "conductivity_at_300_K_with_part_of_the_scattering_W_per_m_K": {"the change of mass alone": 48.0, "the change of the bonds alone": 30.4}, "other_conductivities_W_per_m_K": {"at 200 K": {"pure": 81.8, "with_defects": 40.8}, "at 400 K": {"pure": 36.0, "with_defects": 24.8}, "at 600 K": {"pure": 22.3, "with_defects": 17.4}, "with boundaries that limit free paths to 20 nm, at 300 K": {"pure": 19.7, "with_defects": 14.3}, "with boundaries that limit free paths to 100 nm, at 300 K": {"pure": 32.9, "with_defects": 20.7}, "with boundaries that limit free paths to 1000 nm, at 300 K": {"pure": 44.2, "with_defects": 26.3}}, "below_which_half_of_the_heat_is_carried_by_relaxation_times_at_300_K": {"frequency_THz": {"pure": 6.9}, "free_path_nm": {"pure": 33}}, "mean_scattering_rates_of_phonons_at_300_K_per_ns": {"2 THz": {"by_the_defects": 2.2, "by_their_mass_alone": 0.033, "by_their_bonds_alone": 2.2, "in_the_pure_crystal": 55}, "3 THz": {"by_the_defects": 16, "by_their_mass_alone": 0.17, "by_their_bonds_alone": 16, "in_the_pure_crystal": 140}, "4 THz": {"by_the_defects": 79, "by_their_mass_alone": 0.59, "by_their_bonds_alone": 78, "in_the_pure_crystal": 300}, "6 THz": {"by_the_defects": 320, "by_their_mass_alone": 3.7, "by_their_bonds_alone": 280, "in_the_pure_crystal": 330}, "8 THz": {"by_the_defects": 220, "by_their_mass_alone": 8.9, "by_their_bonds_alone": 230, "in_the_pure_crystal": 370}, "12 THz": {"by_the_defects": 250, "by_their_mass_alone": 19, "by_their_bonds_alone": 260, "in_the_pure_crystal": 540}}}, "lowest_resonance": {"frequency_THz": 5.9}, "the_guest's_neighbours": [{"to": "6 Mg", "distance_Å": 2.3, "stretching_constant_eV_per_Å2": 9.0}], "O's_neighbours_in_the_pure_crystal": [{"to": "6 Mg", "distance_Å": 2.1, "stretching_constant_eV_per_Å2": 1.4}], "principal_stiffnesses_against_moving_that_atom_alone_eV_per_Å2": {"P": [18.3, 22.3, 22.3], "O in the pure crystal": [12.7, 12.7, 12.7]}}, "HSE06": {"mean_conductivity_at_300_K_W_per_m_K": {"pure": 51.2, "1e17 per cm³": 51.2, "1e18 per cm³": 50.8, "1e19 per cm³": 47.2, "1e20 per cm³": 31.9, "1e21 per cm³": 12.4}, "defects_per_cm3_that_lower_it_by": {"a tenth": 1.3e+19, "half": 1.9e+20}, "with_1e20_defects_per_cm3": {"fall_at_300_K_percent": 38, "added_thermal_resistivity_at_300_K_m_K_per_kW": 12, "conductivity_at_300_K_with_part_of_the_scattering_W_per_m_K": {"the change of mass alone": 48.9, "the change of the bonds alone": 31.4}, "other_conductivities_W_per_m_K": {"at 200 K": {"pure": 83.3, "with_defects": 42.6}, "at 400 K": {"pure": 36.7, "with_defects": 25.5}, "at 600 K": {"pure": 22.6, "with_defects": 17.8}, "with boundaries that limit free paths to 20 nm, at 300 K": {"pure": 19.8, "with_defects": 14.5}, "with boundaries that limit free paths to 100 nm, at 300 K": {"pure": 33.2, "with_defects": 21.0}, "with boundaries that limit free paths to 1000 nm, at 300 K": {"pure": 44.8, "with_defects": 27.0}}, "below_which_half_of_the_heat_is_carried_by_relaxation_times_at_300_K": {"frequency_THz": {"pure": 6.8}, "free_path_nm": {"pure": 34}}, "mean_scattering_rates_of_phonons_at_300_K_per_ns": {"2 THz": {"by_the_defects": 1.9, "by_their_mass_alone": 0.034, "by_their_bonds_alone": 1.9, "in_the_pure_crystal": 53}, "3 THz": {"by_the_defects": 13, "by_their_mass_alone": 0.18, "by_their_bonds_alone": 13, "in_the_pure_crystal": 130}, "4 THz": {"by_the_defects": 63, "by_their_mass_alone": 0.6, "by_their_bonds_alone": 62, "in_the_pure_crystal": 290}, "6 THz": {"by_the_defects": 360, "by_their_mass_alone": 3.7, "by_their_bonds_alone": 330, "in_the_pure_crystal": 330}, "8 THz": {"by_the_defects": 210, "by_their_mass_alone": 8.7, "by_their_bonds_alone": 220, "in_the_pure_crystal": 370}, "12 THz": {"by_the_defects": 250, "by_their_mass_alone": 20, "by_their_bonds_alone": 250, "in_the_pure_crystal": 540}}}, "lowest_resonance": {"frequency_THz": 5.8}, "the_guest's_neighbours": [{"to": "6 Mg", "distance_Å": 2.28, "stretching_constant_eV_per_Å2": 9.6}], "O's_neighbours_in_the_pure_crystal": [{"to": "6 Mg", "distance_Å": 2.1, "stretching_constant_eV_per_Å2": 1.3}], "principal_stiffnesses_against_moving_that_atom_alone_eV_per_Å2": {"P": [17.7, 21.7, 21.7], "O in the pure crystal": [12.8, 12.8, 12.8]}}, "PBEsol": {"mean_conductivity_at_300_K_W_per_m_K": {"pure": 50.5, "1e17 per cm³": 50.5, "1e18 per cm³": 50.0, "1e19 per cm³": 45.9, "1e20 per cm³": 29.3, "1e21 per cm³": 10.3}, "defects_per_cm3_that_lower_it_by": {"a tenth": 1.1e+19, "half": 1.5e+20}, "with_1e20_defects_per_cm3": {"fall_at_300_K_percent": 42, "added_thermal_resistivity_at_300_K_m_K_per_kW": 14, "conductivity_at_300_K_with_part_of_the_scattering_W_per_m_K": {"the change of mass alone": 48.0, "the change of the bonds alone": 28.9}, "other_conductivities_W_per_m_K": {"at 200 K": {"pure": 81.1, "with_defects": 37.5}, "at 400 K": {"pure": 36.2, "with_defects": 23.9}, "at 600 K": {"pure": 22.3, "with_defects": 16.8}, "with boundaries that limit free paths to 20 nm, at 300 K": {"pure": 20.0, "with_defects": 14.3}, "with boundaries that limit free paths to 100 nm, at 300 K": {"pure": 33.5, "with_defects": 20.3}, "with boundaries that limit free paths to 1000 nm, at 300 K": {"pure": 44.8, "with_defects": 25.4}}, "below_which_half_of_the_heat_is_carried_by_relaxation_times_at_300_K": {"frequency_THz": {"pure": 6.9}, "free_path_nm": {"pure": 30}}, "mean_scattering_rates_of_phonons_at_300_K_per_ns": {"2 THz": {"by_the_defects": 3.9, "by_their_mass_alone": 0.037, "by_their_bonds_alone": 3.9, "in_the_pure_crystal": 55}, "3 THz": {"by_the_defects": 32, "by_their_mass_alone": 0.2, "by_their_bonds_alone": 32, "in_the_pure_crystal": 150}, "4 THz": {"by_the_defects": 160, "by_their_mass_alone": 0.67, "by_their_bonds_alone": 160, "in_the_pure_crystal": 290}, "6 THz": {"by_the_defects": 320, "by_their_mass_alone": 4.4, "by_their_bonds_alone": 330, "in_the_pure_crystal": 310}, "8 THz": {"by_the_defects": 200, "by_their_mass_alone": 10, "by_their_bonds_alone": 210, "in_the_pure_crystal": 350}, "12 THz": {"by_the_defects": 250, "by_their_mass_alone": 20, "by_their_bonds_alone": 250, "in_the_pure_crystal": 550}}}, "lowest_resonance": {"frequency_THz": 5.1}, "the_guest's_neighbours": [{"to": "6 Mg", "distance_Å": 2.29, "stretching_constant_eV_per_Å2": 9.4}], "O's_neighbours_in_the_pure_crystal": [{"to": "6 Mg", "distance_Å": 2.1, "stretching_constant_eV_per_Å2": 1.3}], "principal_stiffnesses_against_moving_that_atom_alone_eV_per_Å2": {"P": [16.8, 20.7, 20.7], "O in the pure crystal": [11.9, 11.9, 11.9]}}}, "agreement": "At 300 K, 1e20 of these defects per cm³ lower the mean conductivity by 39% in r²SCAN, 38% in HSE06 and 42% in PBEsol. So the methods roughly agree on the added resistivity, whose largest value is 1.21 times the smallest. Beside that of the O that it replaces, the guest's mean stiffness is 65% higher in r²SCAN, 60% higher in HSE06 and 64% higher in PBEsol. In every method the change of the bonds alone scatters more than that of mass. The lowest resonance is at 5.9 THz in r²SCAN, 5.8 THz in HSE06 and 5.1 THz in PBEsol.", "structure": {"host": {"cell_in_Å": {"r²SCAN": {"a": 4.193}, "HSE06": {"a": 4.197}, "PBEsol": {"a": 4.208}}, "sites_in_r²SCAN": [["Mg", "4a", 0.0, 0.0, 0.0], ["O", "4b", 0.5, 0.5, 0.5]], "starting_structure": "a measured one from the Crystallography Open Database"}, "the_guest's_place_in_r²SCAN_as_fractions_of_the_cell": [0.5, 0.5, 0.5], "nearby_atoms_in_r²SCAN_in_Å_from_the_guest_with_x_along_a_and_y_in_the_plane_of_a_and_b": [["P", 0.0, 0.0, 0.0], ["Mg", -0.04, -0.04, -2.3], ["Mg", 0.04, -2.3, -0.04], ["Mg", 2.3, -0.04, 0.04], ["Mg", 0.04, 0.04, 2.3], ["Mg", -2.3, 0.04, -0.04], ["Mg", -0.04, 2.3, 0.04], ["O", 2.13, 2.13, 0.01], ["O", -2.13, -2.13, -0.01], ["O", -0.01, 2.13, -2.13], ["O", 0.01, -2.13, 2.13], ["O", 2.13, -0.01, -2.13], ["O", -2.13, 0.01, 2.13], ["O", -2.18, 0.0, -2.18], ["O", 2.18, 0.0, 2.18], ["O", 2.18, -2.18, 0.0], ["O", 0.0, -2.18, -2.18], ["O", -2.18, 2.18, 0.0], ["O", 0.0, 2.18, 2.18]]}, "notes": {"on all the methods": ["These values are for this defect alone, spread at random, with no clusters or precipitates. The higher concentrations may be far more than the crystal can dissolve.", "Scattering by the defect's spin, or by its hopping between equivalent distortions, is left out.", "Spin–orbit coupling is left out.", "In r²SCAN, the added resistivity at 1e20 per cm³ changes by 0.89% without the finest mesh of wavevectors, by relaxation times, and by 17% if the second neighbours' own force constants come from the strain alone. So the change in the bonds reaches far, and some of it probably lies beyond the atoms that were moved.", "The pure crystal's own force constants and scattering rates were calculated once beforehand, in 138 core-hours, which the runs below leave out."], "on PBEsol": ["Its highest filled level lies only 0.24 eV below the lowest empty one of that spin. The force constants are sensitive to that gap, and phonons may also scatter by exciting the electrons, which is left out."]}, "run_times": ["r²SCAN relaxation in VASP, 3 runs (64 to 216 atoms): 681 to 1,672 s each on 32 vCPUs (AMD EPYC, Intel Xeon).", "r²SCAN relaxation in VASP (64 atoms): 83 s on 16 vCPUs (AMD EPYC).", "r²SCAN force constants in VASP (64 atoms): 1,396 s on 16 vCPUs (AMD EPYC).", "the change in the force constants, and the supercell's stability, 4 runs: 1 to 3 s each on 4 vCPUs (AMD EPYC, Intel Xeon).", "r²SCAN force constants in VASP, 2 runs (216 atoms): 2,905 to 3,116 s each on 32 vCPUs (AMD EPYC, Intel Xeon).", "the T-matrix, and the Boltzmann equation in phono3py, 3 runs: 338 to 368 s each on 16 vCPUs (Intel Xeon).", "the scattering's phase shifts, for any resonances, 3 runs: 80 to 97 s each on 16 vCPUs (AMD EPYC).", "HSE06 relaxation in VASP (64 atoms): 256 s on 16 vCPUs (AMD EPYC).", "HSE06 single point, with the orbitals' phases, in VASP (64 atoms): 196 s on 16 vCPUs (Intel Xeon).", "HSE06 force constants in VASP (64 atoms): 2,182 s on 16 vCPUs (Intel Xeon).", "PBEsol relaxation in VASP (64 atoms): 71 s on 16 vCPUs (AMD EPYC).", "PBEsol force constants in VASP (64 atoms): 361 s on 16 vCPUs (AMD EPYC)."]}